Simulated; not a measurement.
{"formula": "IrO3", "space_group": "R-3c", "property": "surface energy and work function", "of": {"face": "(1 0 -1 1)", "terminations": ["O, with O at 0.62 Å and Ir at 0.99 Å beneath it as cut", "O, with Ir at 0.37 Å beneath it as cut"]}, "method": {"name": "r²SCAN on a slab", "program": "dft", "known_error": "In our r²SCAN tests, work functions were 0.2 eV too low on average and up to 0.7 (37 faces of 16 crystals), and five elements' mean surface energies within 21% of measurement; compounds' are untested."}, "notes": ["The surface stress is rough: in our test on one face of a metal, it went from 0.8 to 1.9 N/m with the mesh and the thickness.", "The cut breaks 14.0 Ir–O (1.90 Å) bonds per nm², for the two new faces together.", "The slab's two sides differ, so its energy and stress are their means, and any pair of numbers is in the order of the terminations.", "The slab is bare and stoichiometric. A learned potential (PET-OMat) chose its cut and starting positions, from which r²SCAN relaxed it, with its middle held. A reconstruction may have been missed, and no other thickness was tried.", "The values leave out spin–orbit coupling."], "caution": "Some of these results are doubtful; see the notes after them.", "values": {"mean_surface_energy_J_per_m2": 1.2, "work_function_eV": [7.11, 6.49], "mean_tensile_surface_stress_averaged_over_directions_N_per_m": -0.7, "outer_atoms_move_out_from_slab_middle_A": [{"O": 0.64}, {"O": 1.08}]}, "structure": {"cell": {"a": 4.809, "c": 12.752}, "sites": [["Ir", "6b", 0, 0, 0], ["O", "18e", 0.3435, 0, 0.25]], "relaxed_in": "r²SCAN", "starting_structure": "a calculated one from the Open Quantum Materials Database", "slab": {"atoms": 24, "thickness_A": 11.9, "surface_cell": {"a": 4.81, "b": 5.08, "gamma": 118.3}}}, "ground_state": {"method": "r²SCAN", "program": "dft", "energy_above_hull_meV_per_atom": 110, "magnetic_order": "none"}, "notes_on_the_results": {"notes": ["Relaxing moves O atoms by up to 1.7 Å, so the values are of a face that has rearranged, and may no longer end as it was cut.", "Another cut of this face gives 1.19 J/m²."]}, "run_times": {"this_property": ["The learned potential PET-OMat, first guess at the structure, which DFT may not use (8 atoms): 13 s on 4 vCPUs (Intel Xeon).", "The learned potential PET-OMat, screening and relaxations of candidate slabs, 3 runs (at most 112 atoms): from 90 s (1 face) to 13 min (13 faces) on 16 vCPUs (AMD EPYC), summing to 16 min.", "r²SCAN relaxation in a fixed cell, 2 runs (cell with vacuum): 4 s (40 atoms, 48 k-points, 6 steps) and 6 s (48 atoms, 40 k-points, 8 steps) on one H100 GPU.", "r²SCAN single point, 2 runs: 81 s (16 atoms, 1,428 k-points) and 2.7 min (40 atoms, 88 k-points, cell with vacuum) on 4 vCPUs.", "r²SCAN single point (8 atoms, 2,376 k-points): 4 s on one H100 GPU.", "r²SCAN single point (48 atoms, 84 k-points, cell with vacuum): 1.8 min on 16 vCPUs (Intel Xeon).", "r²SCAN relaxation in a fixed cell, 2 runs (cell with vacuum): 32 s (24 atoms, 64 k-points, 7 steps) and 2.4 min (64 atoms, 24 k-points, 10 steps) on 16 vCPUs (AMD EPYC).", "r²SCAN single point, 3 runs: from 38 s (24 atoms, 132 k-points, cell with vacuum) to 2.0 min (64 atoms, 60 k-points, cell with vacuum) on 16 vCPUs (AMD EPYC), summing to 3.2 min.", "r²SCAN single point (8 atoms, 2,244 k-points): 70 s on 4 vCPUs (AMD EPYC).", "Together these used 6.7 vCPU-hours and 14 s of an H100.", "These runs were for 4 cuts of its faces together."]}}